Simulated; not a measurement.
{"formula": "SrTa2O6", "space_group": "Pnma", "property": "relaxed structure and ground state", "method": {"name": "HSEsol", "program": "dft", "in_general": "The crystal is relaxed with density functional theory in a plane-wave PAW code, using HSEsol, a hybrid of PBEsol with a quarter of exact exchange at short range, with spin. DFT starts from a learned potential's guess (PET-MAD or PET-OMat) where that lies near the starting structure, and from the starting structure too where the guess goes far. A few collinear magnetic orders are tried wherever a moment survives, and the relaxation keeps the starting symmetry unless such an order lowers it. All this is at 0 K, for perfectly ordered crystals, without zero-point energy, spin–orbit coupling, a Hubbard U or long-range dispersion forces. Here r²SCAN relaxes each crystal first and searches its magnetic orders. HSEsol then relaxes it again on a coarser k-mesh, and its energy is corrected to the usual mesh by the change that r²SCAN shows between the two. In HSE06, where we tested it, that leaves an error of about 2 meV per atom in an insulator, and up to 20 in a metal. Where both functionals give a crystal no moments and a gap of over 0.15 eV, and r²SCAN shows that the coarser mesh displaces its structure, that is corrected in the same way.", "caveats": ["HSEsol keeps HSE06's screening length, which HSE06's authors chose partly by its agreement with 13 solids' measured band gaps, and this crystal may have been among them."]}, "structure": {"cell": {"a": 10.971, "b": 7.58, "c": 5.572}, "sites": [["Sr", "4c", 0.0399, 0.25, 0.0387], ["Ta", "8d", 0.1421, 0.504, 0.5369], ["O", "4c", 0.1457, 0.25, 0.4671], ["O", "4c", 0.3708, 0.25, 0.1394], ["O", "8d", 0.0233, 0.5338, 0.2815], ["O", "8d", 0.2139, 0.05, 0.8584]], "relaxed_in": "HSEsol", "starting_structure": "a measured one from the Crystallography Open Database", "before_relaxation": {"space_group": "Pnma", "cell": {"a": 11.013, "b": 7.632, "c": 5.621}, "sites": [["Sr", "4c", 0.0387, 0.25, 0.0377], ["Ta", "8d", 0.1426, 0.5042, 0.5362], ["O", "4c", 0.143, 0.25, 0.469], ["O", "4c", 0.371, 0.25, 0.141], ["O", "8d", 0.025, 0.533, 0.28], ["O", "8d", 0.215, 0.049, 0.859]]}}, "values": {"volume_Å3_per_atom": 12.87, "density_g_per_cm3": 7.82, "formation_energy_eV_per_atom": -3.2, "band_gap_eV": 4.85, "least_direct_gap_eV": 4.85, "magnetic_order": "none"}, "measured": ["Measured at an unlisted temperature: a = 11.013 Å, b = 7.632 Å and c = 5.621 Å (Zhurnal Neorganicheskoi Khimii 38, 1071, 1993; COD 1534928). The relaxed volume is 1.9% smaller. In the measured cell, the relaxed fractional coordinates put every atom within 0.04 Å of its measured place."], "notes_on_the_results": {"notes": ["Relaxed SrTa₂O₆: space group Pnma, 36 atoms in the primitive cell, 12.87 Å³ per atom, 7.82 g/cm³", "Neighbours: Sr has 8 O at 2.52 to 2.65 Å [1 more O at 3.39 Å]. Ta has 6 O at 1.90 to 2.10 Å [TaO₆ octahedron, uneven bonds, angles 78 to 100°]. O1 has 2 Ta at 1.96 Å (157° apart) and 1 Sr at 2.65 Å. O2 has 2 Ta at 1.96 Å (145° apart) and 1 Sr at 2.58 Å. O3 has 2 Ta at 1.94 and 2.10 Å (102° apart) and 2 Sr at 2.52 and 2.55 Å. O4 has 2 Ta at 1.90 and 2.00 Å (139° apart) and 1 Sr at 2.64 Å. The shortest Ta–Ta distance is 3.14 Å, Sr–Ta 3.56 Å and Sr–Sr 3.91 Å.", "Formation energy: −3.200 eV per atom, from fcc Sr (space group Fm-3m, ferromagnetic in the lowest state that our search found in HSEsol, unlike the real metal), bcc Ta (space group Im-3m) and O₂ molecules.", "Magnetism: no moments.", "r²SCAN had relaxed the crystal to 13.18 Å³ per atom.", "Band gap (HSEsol): 4.85 eV, direct, at Γ. On this structure r²SCAN's gap is 3.89 eV, and direct."]}, "run_times": {"this_calculation": ["The learned potential PET-MAD, first guess at the structure, which DFT may not use (36 atoms): 10 s on 4 vCPUs (AMD EPYC).", "r²SCAN single point, 3 runs (36 atoms): from 9 s (96 k-points) to 14 s (90 k-points) on 16 vCPUs (AMD EPYC), summing to 37 s.", "r²SCAN single point (36 atoms, 8 k-points): 10 s on 4 vCPUs (AMD EPYC).", "r²SCAN relaxation (36 atoms, 24 k-points, 6 steps): 14 s on 16 vCPUs (AMD EPYC).", "HSEsol relaxation (36 atoms, 8 k-points, 8 steps): 4.7 min on 16 vCPUs (AMD EPYC).", "r²SCAN single point with band energies (36 atoms, 24 k-points, bands at 58 k-points): 15 s on 16 vCPUs (AMD EPYC).", "r²SCAN single point with band energies (36 atoms, 24 k-points, bands at 4 k-points): 22 s on 4 vCPUs (AMD EPYC).", "HSEsol single point (36 atoms, 18 k-points): 80 s on 16 vCPUs (AMD EPYC).", "Together these used 1.9 vCPU-hours."]}}